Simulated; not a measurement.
{"formula": "MoSi", "space_group": "P4/nmm", "property": "Bader charges", "method": {"name": "r²SCAN, with Bader's analysis of the density", "program": "our DFT code", "known_error": "In our tests on over 100 crystals, our DFT code's and VASP's mean charges of an element differed by 0.01 e in the median, and by about 0.3 e at most, in perchlorates, where our DFT code's match a calculation with all the electrons."}, "notes": ["A Bader charge is not an oxidation state: in a salt it's usually smaller, and in an alloy it also counts how the atoms share the space.", "Our own script averages the atoms' charges, and gives any maximum of the density on a bond between two like atoms of a non-metal or metalloid to those atoms.", "Electrons between the atoms, as in an electride, count as an atom's unless the density has a maximum there."], "values": {"mean_charges_e": {"Mo": 0.16, "Si": -0.16}, "mean_basin_volumes_Å3": {"Mo": 14.8, "Si": 13.1}}, "structure": {"origin_choice": 2, "cell": {"a": 3.181, "c": 5.503}, "sites": [["Mo", "2c", 0.25, 0.25, 0.1478], ["Si", "2c", 0.25, 0.25, 0.6251]], "relaxed_in": "r²SCAN", "starting_structure": "a calculated one from the Alexandria database"}, "ground_state": {"method": "r²SCAN", "program": "our DFT code", "energy_above_hull_meV_per_atom": 57, "magnetic_order": "none"}, "run_times": {"this_property": ["Our DFT code, r²SCAN single point with Bader charges (4 atoms, 3,600 k-points): 14 s on 4 vCPUs (AMD EPYC)."]}}